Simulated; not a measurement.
{"formula": "BaPd2PtGa4", "space_group": "R-3m", "property": "plasma frequency and Fermi velocity", "method": {"name": "r²SCAN", "program": "The DFT code and BoltzTraP2 26.3.1", "known_error": "In our tests on 28 metals, its plasma frequencies missed the measured ones by 13% in the median and were mostly too high, most of all in the magnets Fe and FeSn, at 1.7 and 2.6 times the measured."}, "notes": ["BoltzTraP2 interpolated the bands from 144 irreducible k-points. The sums over the Fermi surface are at 300 K, without spin–orbit coupling. The plasma frequency is Drude's, unscreened. All electrons are taken to have one mean free path λ, which isn't calculated. Correlations that make electrons heavier are left out."], "structure": {"cell": {"a": 4.3, "c": 29.509}, "sites": [["Ba", "3a", 0, 0, 0], ["Pd", "6c", 0, 0, 0.2273], ["Pt", "3b", 0, 0, 0.5], ["Ga", "6c", 0, 0, 0.1342], ["Ga", "6c", 0, 0, 0.4101]], "relaxed_in": "r²SCAN", "starting_structure": "a calculated one from the Alexandria database"}, "values": {"plasma_frequency_eV": 4.9, "rms_fermi_velocity_1e5_m_per_s": 7.51, "resistivity_times_mean_free_path_1e-16_ohm_m2": 17.0, "lowest_plasma_frequency_eV": 2.6, "highest_plasma_frequency_eV": 5.71, "resistivity_times_mean_free_path_along_best_axis_1e-16_ohm_m2": 12.9, "resistivity_times_mean_free_path_along_worst_axis_1e-16_ohm_m2": 47.0}, "ground_state": {"method": "r²SCAN", "program": "dft", "energy_above_hull_meV_per_atom": 108, "magnetic_order": "none"}, "notes_on_the_results": {"notes": ["The plasma frequency is 5.71 eV in the ab plane and 2.60 along c, with a root mean square of 4.90. On their own k-mesh, these sums have 0.32 states per eV and atom at the Fermi level.", "The resistivity times λ is 12.9 × 10⁻¹⁶ Ω m² in the ab plane and 47.0 along c, with a harmonic mean of 17.0."]}, "run_times": {"this_property": ["r²SCAN single point with band energies (8 atoms, 392 k-points, bands at 66 k-points): 19 s on 4 vCPUs (Intel Xeon).", "r²SCAN single point with band energies, 2 runs (8 atoms, 392 k-points): 11 s (bands at 144 k-points) and 13 s (bands at 320 k-points) on 16 vCPUs (AMD EPYC).", "BoltzTraP2, band interpolation and Boltzmann transport, 2 runs (8 atoms, 6 bands): 9 s (66 irreducible k-points) and 9 s (144 irreducible k-points) on 4 vCPUs (AMD EPYC).", "Together these used 8.9 vCPU-minutes."]}}